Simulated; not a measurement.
{"formula": "EuAl2Se4", "space_group": "Cccm", "property": "band gap and magnetic moments under pressure", "method": {"name": "r²SCAN+rVV10, from cells of slightly less and more volume with the shape and atoms relaxed, at 0 K", "program": "dft", "known_error": "In our tests of r²SCAN on nine mostly stiff crystals without moments, the gap's dE/d ln V was on average 1.0 eV from the measured one and its dE/dP 7 meV per GPa, though a soft crystal's error per GPa can be many times that, and those tests say nothing of a magnet's slopes."}, "notes": ["The remaining notes are on the crystal's structure and ground state.", "r²SCAN can make the volume of a compound of divalent Eu 5% too small.", "r²SCAN puts europium's filled 4f states too high, so the real gap may be much wider than r²SCAN's.", "r²SCAN+rVV10 can choose the wrong magnetic order, or give one to a crystal that really has none."], "caution": "The crystal's structure or ground state is in some doubt; see the notes after the results.", "structure": {"cell": {"a": 6.209, "b": 10.79, "c": 10.825}, "sites": [["Eu", "4a", 0, 0, 0.25], ["Al", "8l", 0.0012, 0.2595, 0], ["Se", "8k", 0.25, 0.25, 0.1692], ["Se", "8l", 0.236, 0.9187, 0]], "relaxed_in": "r²SCAN+rVV10", "starting_structure": "a calculated one from the Materials Project"}, "values": {"gap_slope_with_pressure_meV_per_GPa": -94.1, "gap_slope_with_log_volume_eV": 3.45, "least_direct_gap_slope_with_log_volume_eV": 3.45, "log_moment_slope_with_log_volume": 0.01, "hydrostatic_bulk_modulus_GPa": 36.7}, "ground_state": {"method": "r²SCAN+rVV10", "program": "dft", "energy_above_hull_meV_per_atom": 0, "band_gap_eV": 1.12, "magnetic_order": "ferromagnetic", "kind_of_order_is_decided_in_this_method": false}, "notes_on_the_results": {"notes": ["With 2% less and more volume (steps of 0.02 in ln V), and the shape and atoms relaxed, in the same magnetic order, the pressure changes by +0.77 and −0.70 GPa, which is a bulk modulus of 36.7 GPa. Each 1% of volume changes a by 0.17%, b by 0.43% and c by 0.40%.", "The r²SCAN+rVV10 gap changes by −69 meV when squeezed and by +69 meV when stretched, so dE/d ln V is 3.45 eV and dE/dP is −94.1 meV per GPa.", "The gap stays direct, so the least direct gap has nearly the same slope.", "The integral of the spin density's size, which is 1.02 μB per atom, changes by −0.02% when squeezed and by +0.01% when stretched, so d ln m/d ln V is 0.01. The net moment doesn't change.", "The remaining notes are on the crystal's structure and ground state.", "The magnetic order is undecided, since the lowest states are too close to rank with confidence.", "The gap depends on the order: in r²SCAN+rVV10 and on the same k-points, another state, with opposed spins and no net moment, has a gap that is 0.14 eV wider."]}, "run_times": {"this_property": ["r²SCAN+rVV10 relaxation in a fixed cell, 6 runs (14 atoms, 108 k-points, spin-polarised): from 15 s (1 step) to 45 s (4 steps) on 16 vCPUs (AMD EPYC), summing to 3.1 min.", "r²SCAN+rVV10 single point with band energies, 3 runs (14 atoms, 108 k-points, bands at 26 k-points, spin-polarised): 18 to 25 s each on 16 vCPUs (AMD EPYC), summing to 65 s.", "Together these used 66 vCPU-minutes."]}}